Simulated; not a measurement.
{"formula": "CaV4O8", "space_group": "C2/m", "property": "plasma frequency and Fermi velocity", "method": {"name": "r²SCAN+U (U = 1 eV on V)", "program": "The DFT code and BoltzTraP2 26.3.1", "known_error": "In our tests on 28 metals, its plasma frequencies missed the measured ones by 13% in the median and were mostly too high, most of all in the magnets Fe and FeSn, at 1.7 and 2.6 times the measured."}, "notes": ["BoltzTraP2 interpolated the bands from 962 irreducible k-points. The sums over the Fermi surface are at 300 K, without spin–orbit coupling. The plasma frequency is Drude's, unscreened. All electrons are taken to have one mean free path λ, which isn't calculated. Correlations that make electrons heavier are left out.", "These figures depend on the U, and this method can leave a real Mott insulator metallic.", "These are the figures of the magnetic order that is given, and can change much with that order.", "The remaining notes are on the crystal's structure and ground state.", "r²SCAN+U can choose the wrong magnetic order, or give one to a crystal that really has none.", "With a U, an order of the d orbitals can distort a crystal far more than it really does."], "caution": "Some of these results are doubtful; see the notes after them.", "structure": {"cell": {"a": 9.873, "b": 6.005, "c": 6.462, "beta": 120.44}, "sites": [["Ca", "2a", 0, 0, 0], ["V", "2c", 0, 0, 0.5], ["V", "2d", 0, 0.5, 0.5], ["V", "4f", 0.25, 0.25, 0.5], ["O", "4i", 0.2202, 0, 0.6765], ["O", "4i", 0.2678, 0, 0.3154], ["O", "8j", 0.0249, 0.2443, 0.3122]], "relaxed_in": "r²SCAN+U (U = 1 eV on V)", "starting_structure": "a calculated one from the Materials Project"}, "values": {"plasma_frequency_eV": 1.13, "rms_fermi_velocity_1e5_m_per_s": 1.63, "resistivity_times_mean_free_path_1e-16_ohm_m2": 65.1, "lowest_plasma_frequency_eV": 0.2, "highest_plasma_frequency_eV": 1.75, "resistivity_times_mean_free_path_along_best_axis_1e-16_ohm_m2": 27.3, "resistivity_times_mean_free_path_along_worst_axis_1e-16_ohm_m2": null, "spin_polarisation_of_current_percent": 100}, "ground_state": {"method": "r²SCAN+U", "program": "dft", "energy_above_hull_meV_per_atom": 112, "magnetic_order": "ferromagnetic", "kind_of_order_is_decided_in_this_method": false}, "notes_on_the_results": {"notes": ["The plasma frequency is 1.75 eV along a, 0.86 along b and 0.20 normal to the ab plane, with a root mean square of 1.13.", "The resistivity times λ is 27.3 × 10⁻¹⁶ Ω m² along a, 113 along b and 1700 normal to the ab plane, with a harmonic mean of 65.1. A product of over 999 isn't given as a value, since it is only rough, and the k-mesh's noise can make it far too low.", "The mean plasma frequency is 1.13 eV for the majority spin and 0.00 eV for the minority spin, which add in squares. In these sums the two spins have 0.24 and 0.00 states per eV and atom. With one relaxation time, the current's spin polarisation is 100%, in favour of the majority spin.", "A plasma frequency under 0.2 eV may be mostly the k-mesh's noise.", "The remaining notes are on the crystal's structure and ground state.", "The crystal's relaxation began in space group R-3m with 13 atoms in the primitive cell, and didn't keep that symmetry.", "Another structure of this formula, one from the Materials Project in space group Cm, lies 16 meV per atom below the crystal.", "The magnetic order is undecided, since the lowest states are too close to rank with confidence.", "The crystal comes out as a metal with its U, which suits insulators: a U favours moments, and an order of charges or orbitals that would open a gap can be missed."]}, "run_times": {"this_property": ["r²SCAN+U single point with band energies, 5 runs (13 atoms, 576 k-points, spin-polarised): from 34 s (bands at 129 k-points) to 51 s (bands at 962 k-points) on 16 vCPUs (AMD EPYC), summing to 3.7 min.", "BoltzTraP2, band interpolation and Boltzmann transport, 3 runs (13 atoms, 3 bands): from 3 s (129 irreducible k-points) to 6 s (962 irreducible k-points) on 4 vCPUs (AMD EPYC), summing to 12 s.", "Together these used 60 vCPU-minutes."]}}